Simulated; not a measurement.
{"formula": "Ba2GdTaO6", "space_group": "C2/m", "property": "relaxed structure and formation energy", "method": {"name": "r²SCAN", "program": "dft", "known_error": "On oxides and halides in our tests, it missed measured formation enthalpies by 0.07 eV per atom and volumes by 1% on average. Its competing phases and elements may have used any of our builds. Put on one zero, their energies agreed within 0.13 meV per atom in nine of ten, but about one magnetic run in fifty ended in another state."}, "notes": ["A learned potential took the relaxation's first steps, and DFT finished it. No distortion of lower symmetry was looked for, except any that an order of spins or orbitals brings, so the crystal may be unstable against one.", "The values with spin–orbit coupling rest on a further run, with no atom moved and the spins started along c. All the others leave it out.", "The hull is built from a list of measured and predicted phases of these elements, in the same method. Most of those were relaxed by a learned potential and then loosely by DFT, which in a few left the potential's cell as it was.", "In our tests the cohesive energies of 22 transition metals missed by 0.4 eV per atom on average, and a compound carries its elements' errors in proportion.", "A label such as O1 counts that element's sites, in the structure's order.", "The formation energy is relative to bcc Ba, ferromagnetic hcp Gd, bcc Ta and O₂ molecules.", "In a wide-gap oxide of Ti, V, Nb, Ta, Mo or W, the gap in r²SCAN is typically 0 to 15% below the measured edge of absorption, by our tests.", "With spin–orbit coupling a gap in r²SCAN is usually too narrow, so it needn't be nearer the real one than the gap without.", "r²SCAN can choose the wrong magnetic order, or give one to a crystal that really has none."], "caution": "Some of these results are doubtful; see the notes after them.", "values": {"formation_energy_eV_per_atom": -3.426, "energy_above_hull_meV_per_atom": 0, "cohesive_energy_eV_per_atom": 6.74, "band_gap_eV": 3.87, "gap_is_direct": true, "least_direct_gap_eV": 3.87, "density_g_per_cm3": 7.65, "volume_Å3_per_atom": 15.38, "magnetic_order": "ferromagnetic", "kind_of_order_is_decided_in_this_method": false, "net_moment_μB_per_formula_unit": 7.0, "formation_energy_with_spin_orbit_eV_per_atom": -3.425, "band_gap_with_spin_orbit_eV": 3.76, "dimensions_of_bonding": 3, "is_polar": false, "nearest_neighbours_Å": {"Ta–O": 2.0, "Gd–O": 2.28, "Ba–O": 2.75}, "neighbours": {"Ba": "12 O at 2.75 to 3.30 Å [BaO₁₂ cuboctahedron]", "Gd": "6 O at 2.28 Å [GdO₆ octahedron]", "Ta": "6 O at 2.00 Å [TaO₆ octahedron]", "O1": "1 Ta at 2.00 Å, 1 Gd at 2.28 Å and 4 Ba (1 at 2.75, 2 at 3.02 and 1 at 3.30 Å)", "O2": "1 Ta at 2.00 Å, 1 Gd at 2.28 Å and 4 Ba at 2.85 to 3.18 Å"}, "shortest_distances_of_other_pairs_Å": {"Ba–Ta": 3.67, "Ba–Gd": 3.68}, "lowest_mixture_of_other_formulas": [{"formula": "Ba4Ta2O9", "space_group": "P6_3/m", "share_of_atoms": 0.75, "formation_energy_eV_per_atom": -3.232, "structure_is_from": "the Materials Project"}, {"formula": "Gd2O3", "space_group": "Ia-3", "share_of_atoms": 0.25, "formation_energy_eV_per_atom": -3.722, "structure_is_from": "the Materials Project"}], "energy_above_that_mixture_meV_per_atom": -71}, "structure": {"cell": {"a": 10.399, "b": 6.007, "c": 6.037, "beta": 125.36}, "sites": [["Ba", "4i", 0.2495, 0, 0.7474], ["Gd", "2a", 0, 0, 0], ["Ta", "2d", 0, 0.5, 0.5], ["O", "4i", 0.267, 0, 0.2195], ["O", "8j", 0.0247, 0.2656, 0.2924]], "relaxed_in": "r²SCAN", "before_relaxation": {"source": "a calculated one from the Open Quantum Materials Database", "space_group": "C2/m", "cell": {"a": 10.401, "b": 6.008, "c": 6.038, "beta": 125.34}, "sites": [["Ba", "4i", 0.2494, 0, 0.7472], ["Gd", "2a", 0, 0, 0], ["Ta", "2d", 0, 0.5, 0.5], ["O", "4i", 0.2658, 0, 0.2193], ["O", "8j", 0.0243, 0.2644, 0.2908]]}}, "notes_on_the_results": {"notes": ["The lowest orders that were compared lie within 1 meV per magnetic atom of each other, so in this method the crystal would order only below about 10 K, if at all, unless other pairs of spins couple more strongly.", "Through its 12 O, Ba shares faces with 6 Ba, 4 Gd and 4 Ta, and corners with 12 Ba. Through its 6 O, Gd shares faces with 8 Ba, and corners with 6 Ta. Through its 6 O, Ta shares faces with 8 Ba, and corners with 6 Gd.", "Another structure of this formula, one from the Materials Project in space group I4/m, is level with the crystal, and has nearly the same volume.", "The relaxed crystal is itself among the listed phases, one built by analogy with a form of Ba₂NdTaO₆.", "The magnetic order is undecided, since the lowest states are too close to rank with confidence.", "The gap depends on the order: in r²SCAN and on the same k-points, another state, with opposed spins and no net moment, has a gap that is 0.21 eV wider.", "The band gap is direct, at Γ. Both edges of the gap belong to the majority spin."]}, "run_times": {"relaxation_and_ground_state": ["The learned potential PET-OMat, first guess at the structure, which DFT may not use (10 atoms): 7 s on 4 vCPUs (Intel Xeon).", "r²SCAN single point, 6 runs (spin-polarised): from 15 s (10 atoms, 72 k-points, light settings) to 42 s (20 atoms, 36 k-points, light settings) on 4 vCPUs (Intel Xeon), summing to 2.5 min.", "r²SCAN single point, 4 runs (spin-polarised): from 11 s (20 atoms, 32 k-points, light settings) to 18 s (20 atoms, 108 k-points) on 16 vCPUs, summing to 51 s.", "r²SCAN relaxation (10 atoms, 4×4×4 k-mesh, spin-polarised, 4 steps): 13 s on 16 vCPUs (Intel Xeon).", "r²SCAN single point with band energies, 2 runs (10 atoms, 6×6×6 k-mesh, spin-polarised): 16 s (bands at 5 k-points) and 31 s (bands at 134 k-points) on 16 vCPUs (Intel Xeon).", "r²SCAN single point with band energies (10 atoms, 48 k-points, bands at 12 k-points, spin-polarised): 18 s on 4 vCPUs (Intel Xeon).", "r²SCAN+SOC single point with band energies, 2 runs (10 atoms, 48 k-points): 13 s (bands at 12 k-points) and 20 s (with a search for the band edges over many further k-points) on 16 vCPUs (Intel Xeon).", "Together these used 50 vCPU-minutes."]}}